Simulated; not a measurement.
{"formula": "LaFeN3", "space_group": "P-1", "property": "electric field gradients and quadrupole couplings", "method": {"name": "r²SCAN", "program": "dft", "known_error": "In our tests on 74 crystals, none a known magnet or with a U, 83 quadrupole couplings lay typically 10% from the measured ones, but small ones can be far off, and in four salts with nearly degenerate d orbitals Fe's Mössbauer splittings were mostly 1.6 to 3 times too large."}, "notes": ["The gradients are for atoms at rest. Vzz is the tensor's principal value of largest size. A coupling is the size of eQVzz/h, for the isotope's tabulated quadrupole moment Q (Stone, IAEA, INDC(NDS)-0833, 2021). A site's number counts its element's sites in the structure's order.", "The gradients are those of the magnetic state, whose order, uneven filling of the orbitals or slight distortion can give a site a gradient or an asymmetry that the structure's symmetry forbids. Where it makes a site's atoms differ, the largest is given. An NQR line leaves out the hyperfine field of that order, which would split it.", "The remaining notes are on the crystal's structure and ground state.", "r²SCAN can give a metal moments that are too large, or that the real one lacks, and can choose the wrong order."], "caution": "Some of these results are doubtful; see the notes after them.", "structure": {"cell": {"a": 4.065, "b": 5.432, "c": 6.404, "alpha": 72.73, "beta": 82.2, "gamma": 79.83}, "sites": [["La", "2i", 0.2243, 0.1717, 0.2332], ["Fe", "2i", 0.3606, 0.3914, 0.6682], ["N", "2i", 0.0026, 0.2925, 0.8445], ["N", "2i", 0.3, 0.7291, 0.0871], ["N", "2i", 0.3612, 0.7465, 0.5422]], "relaxed_in": "r²SCAN", "starting_structure": "a guess, made by putting other elements into another crystal's structure, and relaxing or resizing it with learned potentials"}, "values": {"sites": {"La": {"Vzz_1e21_V_per_m2": 8.06, "asymmetry": 0.71, "isotope": "139La", "quadrupole_coupling_size_MHz": 40.1, "highest_NQR_line_MHz": 8.14}, "Fe": {"Vzz_1e21_V_per_m2": -6.4, "asymmetry": 0.51}, "N1": {"Vzz_1e21_V_per_m2": -4.29, "asymmetry": 0.43, "Vzz_axis": "at 87° to its shortest bond (to N)", "isotope": "14N", "quadrupole_coupling_size_MHz": 2.12, "highest_NQR_line_MHz": 1.82}, "N2": {"Vzz_1e21_V_per_m2": 2.88, "asymmetry": 0.71, "Vzz_axis": "along a", "isotope": "14N", "quadrupole_coupling_size_MHz": 1.43, "highest_NQR_line_MHz": 1.32}, "N3": {"Vzz_1e21_V_per_m2": 1.78, "asymmetry": 0.71, "Vzz_axis": "at 50° to its shortest bond (to Fe)", "isotope": "14N", "quadrupole_coupling_size_MHz": 0.882, "highest_NQR_line_MHz": 0.819}}}, "ground_state": {"method": "r²SCAN", "program": "dft", "energy_above_hull_meV_per_atom": 150, "magnetic_order": "antiferromagnetic"}, "notes_on_the_results": {"notes": ["By Löwdin's projections, N1's p orbital along the axis of Vzz holds 1.43 electrons, and the two across it 1.25 each on average; N2's p orbital along the axis of Vzz holds 1.18 electrons, and the two across it 1.35 each on average; N3's p orbital along the axis of Vzz holds 1.36 electrons, and the two across it 1.43 each on average. These counts move charge from anions to cations, so they compare only between sites with like neighbours, and to about 0.03 electron. In our tests an imbalance of under 0.2 electron followed the gradient poorly.", "At La and Fe, a coarser mesh of k-points may change the gradient by up to a quarter, or by 0.04 × 10²¹ V/m² where it is small.", "The remaining notes are on the crystal's structure and ground state.", "The crystal's relaxation began in space group C2/m with 10 atoms in the primitive cell, and didn't keep that symmetry.", "The pattern of the opposed spins is in doubt, since the order that was lowest in rougher runs seems to lack a change of structure by which the ground state gained.", "Against the structure on which the magnetic orders were first compared, the lowest one's relaxation strains the crystal by up to 13.3% and shifts atoms by up to 0.45 Å.", "The ground state's bands, in r²SCAN, touch or overlap only slightly, and that functional can close a real gap."]}, "run_times": {"this_property": ["r²SCAN single point with electric field gradients, 2 runs (20 atoms, spin-polarised): 67 s (324 k-points) and 2.0 min (756 k-points) on 16 vCPUs (AMD EPYC).", "r²SCAN single point (20 atoms, 324 k-points, spin-polarised): 92 s on 16 vCPUs (AMD EPYC).", "Together these used 75 vCPU-minutes."]}}